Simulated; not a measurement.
{"formula": "La2OSeF2", "space_group": "R-3m", "property": "infrared spectrum", "method": {"name": "r²SCAN, from the harmonic vibrations at Γ and the Born charges", "program": "dft", "known_error": "In our tests of r²SCAN on 200 measured infrared and Raman lines of 41 crystals, half of the frequencies were within 1.6% and nine in ten within 7%, soft ones worst, but no intensity was compared with a measurement."}, "notes": ["By symmetry, the optical modes are 6A1g + 6Eg, seen in Raman spectra alone; and 5A2u + 5Eu, seen in infrared spectra alone.", "The lines are at their harmonic, transverse frequencies. Stability away from Γ wasn't calculated. Intensities are areas, averaged over directions and for a mole of the formula as it's written. A relative one has the largest as 100, and is null where symmetry forbids the line. Brackets give the direction of the field that is absorbed. Only the main shares of the kinetic energy are given. A line with no motion named may still stretch bonds.", "The remaining notes are on the crystal's structure and ground state.", "The gap in r²SCAN is typically 20 to 30% too narrow, by our tests."], "caution": "The crystal's structure or ground state is in some doubt; see the notes after the results.", "structure": {"cell": {"a": 4.154, "c": 44.643}, "sites": [["La", "6c", 0, 0, 0.1332], ["La", "6c", 0, 0, 0.2934], ["O", "6c", 0, 0, 0.1862], ["Se", "6c", 0, 0, 0.4207], ["F", "6c", 0, 0, 0.0358], ["F", "6c", 0, 0, 0.348]], "relaxed_in": "r²SCAN", "starting_structure": "a calculated one from the Open Quantum Materials Database"}, "values": {"infrared_active_lines": 10, "strongest_line_cm-1": 257, "its_intensity_km_per_mol": 1058, "total_intensity_km_per_mol": 3233, "highest_polar_longitudinal_frequency_cm-1": 536, "lines": [{"frequency_cm-1": 55, "symmetry": "Eu (⊥ c)", "relative_intensity": 0, "raman_active": false, "kinetic_energy": "La 84%"}, {"frequency_cm-1": 60, "symmetry": "Eg", "relative_intensity": null, "raman_active": true, "kinetic_energy": "La 67%, Se 27%"}, {"frequency_cm-1": 92, "symmetry": "Eg", "relative_intensity": null, "raman_active": true, "kinetic_energy": "La 88%"}, {"frequency_cm-1": 98, "symmetry": "A2u (∥ c)", "relative_intensity": 0, "raman_active": false, "kinetic_energy": "La 81%"}, {"frequency_cm-1": 116, "symmetry": "A1g", "relative_intensity": null, "raman_active": true, "kinetic_energy": "La 48%, Se 34%, F 18%"}, {"frequency_cm-1": 121, "symmetry": "Eu (⊥ c)", "relative_intensity": 21, "raman_active": false, "kinetic_energy": "Se 79%, La 19%"}, {"frequency_cm-1": 124, "symmetry": "Eg", "relative_intensity": null, "raman_active": true, "kinetic_energy": "Se 63%, La 37%"}, {"frequency_cm-1": 145, "symmetry": "A2u (∥ c)", "relative_intensity": 37, "raman_active": false, "kinetic_energy": "Se 52%, La 31%, F 16%"}, {"frequency_cm-1": 171, "symmetry": "A1g", "relative_intensity": null, "raman_active": true, "kinetic_energy": "La 48%, Se 27%, F 25%"}, {"frequency_cm-1": 189, "symmetry": "Eu (⊥ c)", "relative_intensity": 53, "raman_active": false, "kinetic_energy": "F 81%, La 19%", "motion": "stretches La–F"}, {"frequency_cm-1": 190, "symmetry": "A2u (∥ c)", "relative_intensity": 0, "raman_active": false, "kinetic_energy": "F 74%, Se 21%"}, {"frequency_cm-1": 218, "symmetry": "A1g", "relative_intensity": null, "raman_active": true, "kinetic_energy": "La 57%, Se 31%"}, {"frequency_cm-1": 243, "symmetry": "A1g", "relative_intensity": null, "raman_active": true, "kinetic_energy": "F 46%, La 46%"}, {"frequency_cm-1": 249, "symmetry": "Eg", "relative_intensity": null, "raman_active": true, "kinetic_energy": "F 95%", "motion": "stretches La–F"}, {"frequency_cm-1": 257, "symmetry": "Eu (⊥ c)", "relative_intensity": 100, "raman_active": false, "kinetic_energy": "O 92%", "motion": "stretches La–O"}, {"frequency_cm-1": 300, "symmetry": "A1g", "relative_intensity": null, "raman_active": true, "kinetic_energy": "F 99%", "motion": "stretches La–F"}, {"frequency_cm-1": 315, "symmetry": "Eg", "relative_intensity": null, "raman_active": true, "kinetic_energy": "O 99%", "motion": "stretches La–O"}, {"frequency_cm-1": 330, "symmetry": "A2u (∥ c)", "relative_intensity": 59, "raman_active": false, "kinetic_energy": "F 77%", "motion": "stretches La–F"}, {"frequency_cm-1": 365, "symmetry": "Eu (⊥ c)", "relative_intensity": 22, "raman_active": false, "kinetic_energy": "F 97%", "motion": "stretches La–F"}, {"frequency_cm-1": 369, "symmetry": "Eg", "relative_intensity": null, "raman_active": true, "kinetic_energy": "F 97%", "motion": "stretches La–F"}, {"frequency_cm-1": 381, "symmetry": "A1g", "relative_intensity": null, "raman_active": true, "kinetic_energy": "O 98%", "motion": "stretches La–O"}, {"frequency_cm-1": 507, "symmetry": "A2u (∥ c)", "relative_intensity": 14, "raman_active": false, "kinetic_energy": "O 78%", "motion": "stretches La–O"}]}, "ground_state": {"method": "r²SCAN", "program": "dft", "energy_above_hull_meV_per_atom": 16, "magnetic_order": "none"}, "notes_on_the_results": {"notes": ["The Born charges, as means over directions and each element's atoms, are 4.13 for La, −2.72 for O, −2.20 for Se and −1.67 for F.", "The remaining notes are on the crystal's structure and ground state.", "The crystal lies 16 meV per atom above another structure of this formula, one from OQMD in space group P6_3/m."]}, "run_times": {"this_property": ["r²SCAN DFPT Γ-point phonons, permittivity and Born charges with their ground state (12 atoms, 49 k-points, 49-point k-mesh for the density and further k-points of its own for the field's response): 29 s on 16 vCPUs (AMD EPYC)."]}}